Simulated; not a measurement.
{"formula": "CaMgBr4", "space_group": "C2/m", "property": "effective masses", "method": {"name": "r²SCAN+rVV10 without spin–orbit coupling or phonons, as the bare bands' conductivity masses, averaged over each edge's carriers at 300 K", "program": "The DFT code and BoltzTraP2 26.3.1", "known_error": "In our tests against HSE06 with spin–orbit coupling, r²SCAN's mean masses were 8% off for the electrons of 12 semiconductors and 13% off for the holes of nine, which were mostly too light."}, "notes": ["The layers lie in the bc plane.", "A carrier's mass is the harmonic mean over directions.", "The distance to the next band is the least at one k-point, among the states within 0.1 eV of the edge.", "The remaining notes are on the crystal's structure and ground state.", "The gap of a halide in r²SCAN+rVV10 is typically 25 to 35% too narrow, by our tests."], "values": {"electron_mass_mₑ": 0.4, "electron_masses_by_direction_mₑ": {"along b": 0.33, "at 11° from c": 0.36, "at 11° from the normal to the bc plane": 0.6}, "electron_mass_within_layers_mₑ": 0.35, "electron_density_of_states_mass_mₑ": 0.4, "effective_density_of_conduction_states_at_300_K_per_cm3": 6.4e+18, "conduction_bottom_at": "Γ", "distance_to_the_next_conduction_band_eV": 0.53, "hole_mass_mₑ": 1.3, "hole_masses_by_direction_mₑ": {"normal to the bc plane": 0.56, "along c": 3.3, "along b": 3.4}, "hole_mass_within_layers_mₑ": 3.4, "hole_density_of_states_mass_mₑ": 1.9, "effective_density_of_valence_states_at_300_K_per_cm3": 6.6e+19, "valence_top_at": "Γ", "distance_to_the_next_valence_band_eV": 0.16}, "structure": {"cell": {"a": 14.31, "b": 4.009, "c": 7.01, "beta": 118.88}, "sites": [["Ca", "2a", 0, 0, 0], ["Mg", "2d", 0, 0.5, 0.5], ["Br", "4i", 0.1209, 0, 0.769], ["Br", "4i", 0.3767, 0, 0.6895]], "relaxed_in": "r²SCAN+rVV10", "starting_structure": "a calculated one from the Alexandria database"}, "ground_state": {"method": "r²SCAN+rVV10", "program": "dft", "energy_above_hull_meV_per_atom": 19, "magnetic_order": "none"}, "run_times": {"this_property": ["r²SCAN+rVV10 single point with band energies (6 atoms, 48 k-points, bands at 85 k-points): 24 s on 4 vCPUs (Intel Xeon).", "r²SCAN+rVV10 single point with band energies, 4 runs (6 atoms, 48 k-points): from 6 s (bands at 290 k-points) to 11 s (bands at 320 k-points) on 16 vCPUs (Intel Xeon), summing to 33 s.", "BoltzTraP2, band interpolation and Boltzmann transport (6 atoms, 4 bands, 603 irreducible k-points): 7 s on 4 vCPUs (AMD EPYC).", "Together these used 11 vCPU-minutes."]}}